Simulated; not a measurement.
{"material": "amorphous SiO₂/largely crystalline HfO₂ with an oxide layer of 75% Zr and 25% Ga", "family": "dipole layers between amorphous silica and largely crystalline hafnia", "design": {"dopant": "Ga", "codopant": "Zr", "share": 75}, "added_cations_1e14_per_cm2": {"Ga": 1.81, "Zr": 5.44}, "method": "Learned potentials made this structure. NEP89 quenched the two films, and PET-MAD relaxed them, and then, with every mass set to 25 u, melted the middle of the stack at 5000 K, held it at 3200 K for 4.5 ps, cooled it to 1400 K in 9 ps and then to 100 K, and relaxed it. r²SCAN at 500 eV (PAW, Γ point, dipole correction) then relaxed it for up to 12 steps, towards 0.12 eV/Å. Atoms tagged 0 stayed where the potentials put them, and those tagged 2 moved as one body. The undoped stacks' and crystalline oxides' values were calculated beforehand in the DFT code, with the same PAW files. A threshold shift is the vacuum step of a blank, which is the same stack with a layer of HfO₂, less this stack's.", "check_against_measurements": "This method missed its check: for six elements, differences between mean shifts were 0.32 V off, where 0.25 was allowed and predicting no change gives 0.44. That supports a large change's direction, and not its size. The other quantities are unchecked. No measured shift was compared for Ga. No measured shift was compared for Zr.", "limits": "There is no silicon channel, gate metal or fixed charge, and the layer was put at the interface by hand. The potentials have no explicit long-range electrostatics. PET-MAD's energies favour large dipoles more than r²SCAN's do, so it probably exaggerates differences between layers. The slab's free faces can set its gap. The melt's height is fixed by an assumed volume for each oxide, which the added thickness mostly repeats.", "note": "This is one small glass. Its step scatters from glass to glass by 0.6 to 1.2 V, depending on the layer, so only the mean of many is a prediction. A state's shares are as the DFT code divides it among the atoms, and another division would give other shares.", "zero_of_the_shifts": "The blank only adds HfO₂ to HfO₂, which should shift nothing, yet its vacuum step lies 0.26 ± 0.05 V from that of the stack with no layer, for an unknown cause. So the zero of these shifts is unsure by about that much, and those from the blank were mostly more negative than the measured ones. This layer's mean shift is negative from the blank and positive from the stack with no layer, so the calculation doesn't show which way it moves a threshold.", "threshold_shift_of_all_cells_V": {"mean": -0.152, "standard_error": 0.068, "cells": 128, "mean_from_the_stack_with_no_layer": 0.113}, "r2SCAN": {"vacuum_step_hafnia_less_silica_eV": -0.819, "slab_gap_eV": 4.061, "highest_filled_state_shares": {"O": 0.95, "Si": 0.0, "Hf": 0.02, "Zr": 0.02, "Ga": 0.01}, "lowest_empty_state_shares": {"O": 0.37, "Si": 0.02, "Hf": 0.12, "Zr": 0.49, "Ga": 0.0}, "threshold_shift_V": -0.856, "largest_force_left_eV_per_angstrom": 0.046, "dopants": {"Ga": {"effective_coordination_number": 3.93, "oxygen_bond_angstrom": 1.846, "share_of_its_oxygens_on_Si": 0.5, "share_of_its_oxygens_on_Hf": 0.5}, "Zr": {"effective_coordination_number": 5.21, "oxygen_bond_angstrom": 2.077, "share_of_its_oxygens_on_Si": 0.16, "share_of_its_oxygens_on_Hf": 0.68}}, "Si_O_Si_bridges": 45, "oxygens_on_one_Si": 6, "O_O_bonds": 0}, "structure_from_the_learned_potentials": {"cell_angstrom": [10.5, 10.5, 29.0], "elements": "O O O Si O O O Si Si Si O O O O Si O O O O O O O O O O Si Si O O O Si Si O Si O O Si O O O Si Si Si O Si O O Si O O O O O O O O Si O Si O O Si Si O Si O Si Si O Si O O O Hf O O Hf O O Hf O O O Hf O O Hf Hf Hf O O Hf Hf O O O Hf Hf O O O O O O O Hf O Hf Hf Hf O O O O O O O Hf O O Hf O O Hf O Hf O O O Hf Hf O Hf O O O O O O O O Hf Hf O O Zr O Ga O O O Zr O Zr Zr O O O Zr O O O Ga O O O Zr", "tags": "10011101101011011000001010011010111000100000101001110010001011000011011122122111111212222111221121222212211112121222111122112111111121211222212111111111111111111111111", "positions_angstrom": [[8.508, 0.932, 13.495], [8.244, 7.063, 5.086], [1.873, 1.411, 6.906], [3.474, 4.058, 11.96], [3.194, 5.679, 12.396], [2.354, 6.294, 10.076], [1.326, 9.439, 7.175], [7.262, 6.455, 10.82], [9.947, 2.606, 9.562], [7.905, 9.722, 8.382], [7.569, 2.867, 12.164], [9.821, 8.393, 6.365], [8.515, 6.946, 11.665], [2.302, 3.087, 12.483], [4.308, 3.884, 6.295], [2.225, 0.554, 11.691], [5.858, 3.14, 10.037], [9.495, 9.501, 8.712], [7.973, 9.884, 5.171], [5.726, 4.216, 5.572], [7.394, 2.097, 5.439], [3.8, 10.243, 7.4], [10.478, 1.869, 12.587], [7.485, 3.846, 7.488], [7.546, 5.98, 9.28], [7.238, 3.66, 5.875], [0.405, 1.994, 6.655], [0.913, 2.545, 10.288], [0.153, 2.994, 15.01], [1.698, 5.361, 7.642], [6.003, 9.163, 13.889], [2.68, 9.256, 8.023], [3.475, 3.994, 10.35], [2.956, 9.741, 11.034], [9.013, 1.634, 10.527], [7.784, 0.582, 7.501], [1.443, 4.853, 6.111], [3.001, 4.612, 5.6], [4.919, 3.534, 12.487], [8.394, 4.509, 5.097], [8.338, 4.94, 8.346], [3.43, 1.327, 7.295], [1.965, 6.646, 8.581], [0.536, 7.417, 8.638], [6.069, 9.183, 10.902], [4.382, 4.26, 7.899], [9.282, 4.085, 9.41], [0.031, 8.687, 7.767], [7.431, 8.528, 7.343], [2.327, 9.639, 9.554], [6.61, 9.477, 12.415], [4.57, 9.841, 10.883], [0.649, 3.451, 6.018], [0.347, 5.81, 5.308], [7.007, 9.828, 9.731], [4.195, 2.248, 6.208], [9.213, 5.822, 5.623], [9.158, 5.789, 7.25], [6.28, 3.641, 11.555], [9.852, 1.128, 5.775], [4.901, 7.962, 13.892], [1.386, 1.969, 11.737], [8.248, 0.815, 5.947], [3.086, 7.684, 7.962], [8.273, 8.459, 5.928], [10.147, 2.132, 8.05], [2.134, 6.778, 11.574], [4.431, 3.322, 9.238], [3.798, 1.894, 8.767], [8.838, 1.818, 12.16], [0.758, 6.537, 12.274], [6.084, 7.588, 10.679], [9.212, 1.081, 21.638], [5.288, 9.918, 22.338], [7.098, 6.071, 15.791], [4.014, 2.775, 23.536], [5.487, 6.238, 22.026], [5.718, 0.636, 17.573], [9.888, 7.923, 20.736], [5.363, 4.489, 19.322], [7.335, 4.693, 18.789], [7.819, 9.754, 19.307], [4.877, 8.05, 18.166], [2.907, 7.801, 23.282], [2.746, 0.221, 17.44], [1.12, 4.451, 21.843], [5.381, 2.705, 21.996], [7.841, 1.038, 23.174], [0.45, 6.447, 21.826], [1.967, 7.86, 18.009], [5.382, 4.015, 17.35], [9.204, 0.14, 18.016], [2.667, 4.454, 23.145], [3.468, 9.756, 23.731], [8.935, 3.846, 21.339], [7.449, 7.107, 20.961], [0.049, 2.649, 22.103], [6.419, 0.815, 19.407], [6.087, 8.186, 22.828], [6.936, 6.026, 23.523], [3.874, 4.358, 21.5], [6.402, 4.424, 21.619], [4.329, 6.084, 15.93], [8.801, 9.559, 23.136], [1.213, 8.396, 22.373], [1.851, 4.323, 19.578], [0.334, 2.708, 19.924], [6.63, 8.054, 19.353], [9.084, 3.702, 19.225], [8.062, 7.66, 22.697], [5.645, 0.203, 14.521], [9.21, 2.708, 23.655], [8.525, 0.531, 16.086], [1.536, 2.784, 23.708], [1.638, 6.209, 23.587], [1.191, 0.792, 22.167], [2.781, 2.561, 19.371], [0.221, 4.728, 15.916], [10.351, 5.387, 19.589], [5.278, 6.439, 19.996], [10.299, 9.888, 21.574], [3.941, 7.828, 21.624], [3.633, 2.445, 15.942], [4.301, 0.627, 16.257], [6.225, 0.095, 23.914], [7.234, 4.272, 16.588], [10.048, 8.851, 17.271], [5.537, 2.581, 19.914], [7.371, 7.798, 17.534], [3.364, 8.073, 19.595], [1.718, 0.95, 19.007], [5.478, 9.53, 20.238], [7.974, 4.352, 23.021], [2.174, 5.032, 15.128], [6.504, 0.977, 21.609], [1.861, 6.641, 20.207], [9.167, 3.875, 17.145], [6.735, 2.79, 23.504], [9.366, 6.084, 23.033], [3.891, 0.979, 21.66], [4.092, 6.066, 23.545], [0.206, 7.294, 18.759], [2.767, 1.174, 23.306], [2.571, 9.797, 19.891], [0.007, 10.354, 19.628], [8.807, 7.5, 15.833], [10.077, 6.376, 17.101], [7.242, 1.174, 14.877], [6.567, 5.208, 11.568], [3.898, 9.067, 15.938], [1.368, 0.037, 14.938], [10.303, 1.146, 15.103], [2.652, 8.313, 11.821], [5.615, 7.626, 16.327], [3.37, 4.256, 16.673], [0.317, 1.117, 17.328], [8.164, 1.809, 18.882], [9.57, 5.819, 14.611], [1.824, 9.147, 16.312], [6.991, 8.664, 15.087], [1.726, 7.706, 14.948], [3.521, 5.052, 18.648], [9.678, 6.958, 13.074], [6.936, 2.877, 15.264], [1.44, 4.243, 17.558], [9.502, 8.373, 14.22], [3.21, 6.694, 14.391]]}, "structure_after_r2SCAN": {"cell_angstrom": [10.5, 10.5, 29.0], "elements": "O O O Si O O O Si Si Si O O O O Si O O O O O O O O O O Si Si O O O Si Si O Si O O Si O O O Si Si Si O Si O O Si O O O O O O O O Si O Si O O Si Si O Si O Si Si O Si O O O Hf O O Hf O O Hf O O O Hf O O Hf Hf Hf O O Hf Hf O O O Hf Hf O O O O O O O Hf O Hf Hf Hf O O O O O O O Hf O O Hf O O Hf O Hf O O O Hf Hf O Hf O O O O O O O O Hf Hf O O Zr O Ga O O O Zr O Zr Zr O O O Zr O O O Ga O O O Zr", "tags": "10011101101011011000001010011010111000100000101001110010001011000011011122122111111212222111221121222212211112121222111122112111111121211222212111111111111111111111111", "positions_angstrom": [[8.437, 1.034, 13.432], [8.244, 7.063, 5.086], [1.873, 1.411, 6.906], [3.46, 4.094, 11.955], [3.16, 5.713, 12.366], [2.347, 6.282, 10.065], [1.326, 9.439, 7.175], [7.218, 6.515, 10.759], [9.95, 2.627, 9.551], [7.905, 9.722, 8.382], [7.596, 2.987, 12.09], [9.821, 8.393, 6.365], [8.489, 7.065, 11.53], [2.294, 3.11, 12.47], [4.308, 3.884, 6.295], [2.208, 0.575, 11.675], [5.854, 3.191, 10.026], [9.495, 9.501, 8.712], [7.973, 9.884, 5.171], [5.726, 4.216, 5.572], [7.394, 2.097, 5.439], [3.8, 10.243, 7.4], [10.455, 1.905, 12.538], [7.485, 3.846, 7.488], [7.497, 5.972, 9.241], [7.238, 3.66, 5.875], [0.405, 1.994, 6.655], [0.918, 2.567, 10.269], [-0.018, 3.228, 14.814], [1.698, 5.361, 7.642], [5.954, 9.343, 13.796], [2.68, 9.256, 8.023], [3.456, 4.001, 10.344], [2.929, 9.759, 11.025], [8.999, 1.661, 10.488], [7.784, 0.582, 7.501], [1.443, 4.853, 6.111], [3.001, 4.612, 5.6], [4.914, 3.585, 12.469], [8.394, 4.509, 5.097], [8.338, 4.94, 8.346], [3.43, 1.327, 7.295], [1.965, 6.646, 8.581], [0.536, 7.417, 8.638], [6.037, 9.225, 10.856], [4.382, 4.26, 7.899], [9.3, 4.114, 9.402], [0.031, 8.687, 7.767], [7.431, 8.528, 7.343], [2.3, 9.641, 9.547], [6.612, 9.57, 12.332], [4.536, 9.875, 10.855], [0.649, 3.451, 6.018], [0.347, 5.81, 5.308], [6.983, 9.862, 9.695], [4.195, 2.248, 6.208], [9.213, 5.822, 5.623], [9.158, 5.789, 7.25], [6.27, 3.725, 11.536], [9.852, 1.128, 5.775], [4.883, 8.116, 13.803], [1.378, 1.994, 11.725], [8.248, 0.815, 5.947], [3.086, 7.684, 7.962], [8.273, 8.459, 5.928], [10.147, 2.132, 8.05], [2.098, 6.789, 11.544], [4.421, 3.329, 9.24], [3.798, 1.894, 8.767], [8.818, 1.889, 12.11], [0.708, 6.594, 12.22], [6.029, 7.635, 10.611], [9.108, 1.329, 21.47], [5.184, 10.165, 22.171], [6.997, 6.272, 15.652], [3.91, 3.023, 23.368], [5.383, 6.486, 21.858], [5.612, 0.888, 17.399], [9.759, 8.168, 20.592], [5.27, 4.724, 19.164], [7.241, 4.903, 18.628], [7.723, 9.989, 19.138], [4.797, 8.311, 17.991], [2.804, 8.048, 23.115], [2.658, 0.451, 17.267], [1.016, 4.699, 21.675], [5.277, 2.953, 21.828], [7.738, 1.286, 23.006], [0.346, 6.695, 21.658], [1.872, 8.101, 17.854], [5.29, 4.239, 17.196], [9.12, 0.371, 17.9], [2.564, 4.702, 22.978], [3.365, 10.003, 23.563], [8.833, 4.09, 21.168], [7.325, 7.329, 20.805], [-0.055, 2.897, 21.935], [6.318, 1.062, 19.242], [5.983, 8.434, 22.66], [6.832, 6.273, 23.356], [3.77, 4.606, 21.333], [6.298, 4.671, 21.451], [4.215, 6.301, 15.824], [8.698, 9.807, 22.969], [1.109, 8.643, 22.205], [1.759, 4.562, 19.419], [0.259, 2.943, 19.762], [6.534, 8.291, 19.198], [8.994, 3.936, 19.067], [7.959, 7.907, 22.53], [5.559, 0.395, 14.353], [9.106, 2.956, 23.488], [8.433, 0.727, 15.993], [1.433, 3.032, 23.54], [1.534, 6.457, 23.419], [1.088, 1.04, 22.0], [2.71, 2.805, 19.161], [0.136, 4.93, 15.763], [10.249, 5.622, 19.419], [5.167, 6.69, 19.815], [10.195, 10.136, 21.407], [3.837, 8.076, 21.457], [3.557, 2.659, 15.758], [4.201, 0.837, 16.08], [6.121, 0.343, 23.746], [7.146, 4.474, 16.444], [9.93, 9.061, 17.143], [5.436, 2.817, 19.745], [7.296, 7.962, 17.409], [3.28, 8.295, 19.421], [1.658, 1.18, 18.846], [5.39, 9.775, 20.068], [7.87, 4.599, 22.854], [2.092, 5.227, 14.988], [6.401, 1.224, 21.442], [1.754, 6.876, 20.044], [9.083, 4.108, 16.998], [6.631, 3.038, 23.336], [9.262, 6.332, 22.866], [3.787, 1.226, 21.492], [3.989, 6.314, 23.377], [0.105, 7.531, 18.595], [2.663, 1.422, 23.139], [2.501, 10.021, 19.721], [-0.059, 10.593, 19.472], [8.732, 7.709, 15.707], [10.027, 6.596, 16.936], [7.156, 1.341, 14.793], [6.531, 5.296, 11.558], [3.775, 9.272, 15.747], [1.268, 0.24, 14.789], [10.216, 1.364, 15.018], [2.637, 8.323, 11.806], [5.55, 7.805, 16.188], [3.28, 4.45, 16.538], [0.238, 1.346, 17.17], [8.064, 2.042, 18.719], [9.447, 6.009, 14.492], [1.738, 9.356, 16.156], [6.926, 8.911, 15.025], [1.584, 7.869, 14.846], [3.425, 5.289, 18.493], [9.618, 7.116, 12.969], [6.889, 3.062, 15.129], [1.348, 4.444, 17.398], [9.396, 8.561, 14.065], [3.11, 6.91, 14.298]]}, "run_times": ["melt and quench of 2 cells with the learned potential PET-MAD, 64 runs (167 atoms): 3,161 to 8,061 s each on 4 vCPUs (AMD EPYC).", "r²SCAN relaxation, 128 runs (167 atoms): 102 to 1,540 s each on 16 vCPUs (AMD EPYC, Intel Xeon).", "HSE06 single point, 4 runs (167 atoms): 429 to 644 s each on 16 vCPUs (AMD EPYC)."]}